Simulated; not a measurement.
{"formula": "HfCoSi2", "space_group": "Immm", "property": "orbital make-up of the electronic states", "method": {"name": "r²SCAN, with Löwdin's projections of the states", "program": "our DFT code", "known_error": "In our tests on 61 crystals, our DFT code and VASP agreed within 0.05 eV on a centre and 1 point on a share nine times in ten, but another choice of orbitals often changes a share by 10 to 60% of itself, and typically moves a centre by 0.1 eV, or by 0.3 for an early metal's d and 0.7 for a metal's p."}, "notes": ["Our DFT code projects the states on free atoms' orbitals, made orthogonal by Löwdin's method, and our own script averages over energy, so counts and shares are approximate.", "A shell's centre is the mean energy of the middle 80% of its filled states, over all its element's atoms, and its marks are the means around their 10% and 90% points. Its count includes its share of the bonds, so a formally empty shell has one too.", "Energies are from the Fermi level, and states are counted down to −12 eV, or −17 for Hf 5d and Si 3p. A shell may have gaps between its marks, so its centre is a mean and needn't be a level. Weight in a distant band can pull a mark far out, and the centre too.", "Densities of states are of both spins, and are converged to about 5%, except beside narrow peaks and in dips. Those at the Fermi level are averaged over about 0.1 eV, so beside a steep edge they take in its tail.", "The rest of the states lies in shells that aren't named, such as most elements' outer s, or in no orbital, as between the atoms. Most metals' empty p shells aren't projected on, so their neighbours' counts and shares take in part of that weight.", "These states are calculated without spin–orbit coupling, which would split Hf 5d.", "The remaining notes are on the crystal's structure and ground state.", "r²SCAN puts the magnetic metals Cr, Fe and Co too low in energy beside many of their compounds, so one that has been made can seem unstable, most of all where that element is among its competing phases."], "values": {"filled_shells": {"Hf 5d": {"electrons_per_atom": 3.4, "centre_eV": -3.1, "lower_mark_eV": -7.8, "upper_mark_eV": -0.5}, "Co 3d": {"electrons_per_atom": 8.0, "centre_eV": -2.25, "lower_mark_eV": -4.3, "upper_mark_eV": -0.7}, "Si 3p": {"electrons_per_atom": 2.8, "centre_eV": -4.32, "lower_mark_eV": -8.9, "upper_mark_eV": -1.5}}, "states_at_the_fermi_level_per_eV_per_atom": 0.48, "mean_states_per_eV_per_atom_in_ranges_from_the_fermi_level": {"−1.5 to 0 eV": 0.65, "−0.3 to 0 eV": 0.61, "0 to 0.3 eV": 0.42, "0 to 1.5 eV": 0.4}, "shares_at_the_fermi_level_percent": {"Co 3d": 43, "Hf 5d": 32, "Si 3p": 18, "the rest": 7}, "states_at_the_fermi_level_per_eV_per_atom_of_its_element": {"Hf 5d": 0.61, "Co 3d": 0.82, "Si 3p": 0.17}}, "structure": {"cell": {"a": 5.083, "b": 7.644, "c": 16.913}, "sites": [["Hf", "4i", 0, 0, 0.1406], ["Hf", "8l", 0, 0.2594, 0.4047], ["Co", "4g", 0, 0.2559, 0], ["Co", "8k", 0.25, 0.25, 0.25], ["Si", "4e", 0.2577, 0, 0], ["Si", "4f", 0.2629, 0.5, 0], ["Si", "4i", 0, 0, 0.296], ["Si", "4j", 0.5, 0, 0.2148], ["Si", "8l", 0, 0.3488, 0.1389]], "relaxed_in": "r²SCAN", "starting_structure": "a guess, made by putting other elements into another crystal's structure, and relaxing or resizing it with learned potentials"}, "ground_state": {"method": "r²SCAN", "program": "our DFT code", "energy_above_hull_meV_per_atom": 41, "magnetic_order": "none"}, "notes_on_the_results": {"notes": ["Within 1.5 eV of the Fermi level the density of states, per eV and atom and averaged over about 0.1 eV, is highest (1.08) at −1.15 eV. Within 1.5 eV of the Fermi level it is lowest (0.23) at the upper end of that range."]}, "run_times": {"this_property": ["Our DFT code, r²SCAN single point with density of states (24 atoms, 7×7×7 k-mesh, 14×14×14 k-mesh for the density of states): 3.3 min on 16 vCPUs (Intel Xeon)."]}}